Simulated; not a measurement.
{"formula": "Sr3LaNb3O12", "space_group": "R3", "property": "effective masses", "method": {"name": "r²SCAN without spin–orbit coupling or phonons, as the bare bands' conductivity masses, averaged over each edge's carriers at 300 K", "program": "The DFT code and BoltzTraP2 26.3.1", "known_error": "We have no test on bands as narrow as its holes', whose masses depend strongly on the functional, and whose real carriers often hop as small polarons, while in our tests the electrons' masses of 12 semiconductors were 8% off HSE06's."}, "notes": ["A carrier's mass is the harmonic mean over directions.", "The distance to the next band is the least at one k-point, among the states within 0.1 eV of the edge.", "Coordinates of k are in the reciprocal axes of the conventional cell.", "The remaining notes are on the crystal's structure and ground state.", "In a wide-gap oxide of Ti, V, Nb, Ta, Mo or W, the gap in r²SCAN is typically 0 to 15% below the measured edge of absorption, by our tests."], "structure": {"cell": {"a": 5.673, "c": 27.304}, "sites": [["Sr", "3a", 0, 0, 0], ["Sr", "3a", 0, 0, 0.145], ["Sr", "3a", 0, 0, 0.4266], ["La", "3a", 0, 0, 0.5721], ["Nb", "3a", 0, 0, 0.287], ["Nb", "3a", 0, 0, 0.7101], ["Nb", "3a", 0, 0, 0.8619], ["O", "9b", 0.0002, 0.4361, 0.5783], ["O", "9b", 0.0019, 0.4358, 0.4064], ["O", "9b", 0.0042, 0.5666, 0.1663], ["O", "9b", 0.1161, 0.7796, 0.3236]], "relaxed_in": "r²SCAN", "starting_structure": "a calculated one from the Materials Project"}, "values": {"electron_mass_mₑ": 2.4, "electron_masses_by_direction_mₑ": {"in the ab plane": 1.8, "along c": 9.3}, "electron_density_of_states_mass_mₑ": 2.5, "effective_density_of_conduction_states_at_300_K_per_cm3": 1e+20, "conduction_bottom_at": "Γ", "distance_to_the_next_conduction_band_eV": 0.06, "hole_mass_mₑ": 4.3, "hole_masses_by_direction_mₑ": {"in the ab plane": 3.9, "along c": 5.3}, "hole_density_of_states_mass_mₑ": 7.9, "effective_density_of_valence_states_at_300_K_per_cm3": 5.5e+20, "valence_top_at": "zone-boundary point k = (0.5, 0, 0.5)", "distance_to_the_next_valence_band_eV": 0.03}, "ground_state": {"method": "r²SCAN", "program": "dft", "energy_above_hull_meV_per_atom": 5, "magnetic_order": "none"}, "run_times": {"this_property": ["r²SCAN single point with band energies, 5 runs (19 atoms, 32 k-points): from 13 s (bands at 42 k-points) to 43 s (bands at 320 k-points) on 16 vCPUs (AMD EPYC), summing to 2.5 min.", "BoltzTraP2, band interpolation and Boltzmann transport (19 atoms, 10 bands, 560 irreducible k-points): 12 s on 4 vCPUs (AMD EPYC).", "Together these used 41 vCPU-minutes."]}}